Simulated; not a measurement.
{"formula": "Mg2Ge", "space_group": "Fm-3m", "property": "the elastic constants, and the bulk, shear and Young's moduli", "method": {"name": "small strains, starting from the crystal as relaxed in vdW-DF-cx", "program": "VASP 6.6.1", "run_in": "vdW-DF-cx", "as_run": ["VASP strained the relaxed crystal, in vdW-DF-cx."], "in_general": "The cell is strained slightly along each independent direction, its atoms are relaxed, and the elastic constants are read from the stresses, in the ground state's own method and magnetic order. The moduli are Hill's means for a dense polycrystal at 0 K. They say how a perfect crystal gives at first, and nothing of when it yields or breaks. Our DFT code, VASP or ABINIT gives the forces and stresses, and our own scripts fit the constants to them. Outside our DFT code they also relax the atoms, and they correct VASP's stress for its cutoff."}, "notes": ["VASP strained the relaxed crystal, in vdW-DF-cx."], "structure": {"cell": {"a": 6.38}, "sites": [["Mg", "8c", 0.25, 0.25, 0.25], ["Ge", "4a", 0, 0, 0]], "relaxed_in": "vdW-DF-cx", "starting_structure": "a measured one from the Crystallography Open Database"}, "values": {"bulk_modulus_in_GPa": 51, "shear_modulus_in_GPa": 44, "Young's_modulus_in_GPa": 103}, "notes_on_the_results": {"notes": ["Elastic constants in GPa (atoms relaxed under strains of about 1%): C₁₁ = 112, C₁₂ = 20.9, C₄₄ = 43.7.", "A polycrystal, by Hill's mean: bulk modulus 51.3 GPa, shear modulus 44.5 GPa, Young's modulus 103 GPa, Poisson's ratio 0.16."]}, "run_times": {"this_calculation": ["The learned potential PET-OMat, finite-difference Hessian to precondition DFT's relaxation, 2 runs (3 atoms): 8 s each on 4 vCPUs (AMD EPYC).", "VASP, vdW-DF-cx relaxation in a fixed cell for the elastic constants, 2 runs (3 atoms, 16×16×16 k-mesh, 2 steps): 4.4 to 4.5 min each on 16 vCPUs (Intel Xeon).", "Together these used 2.4 vCPU-hours."]}}